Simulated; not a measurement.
{"formula": "TiVI6", "space_group": "P-31m", "property": "electric field gradients and quadrupole couplings", "method": {"name": "r²SCAN+U+rVV10 (U = 1.4 eV on Ti and 1 eV on V)", "program": "dft", "known_error": "In our tests on 74 crystals, none a known magnet or with a U, 83 quadrupole couplings lay typically 10% from the measured ones, but small ones can be far off, and in four salts with nearly degenerate d orbitals Fe's Mössbauer splittings were mostly 1.6 to 3 times too large."}, "notes": ["The gradients are for atoms at rest. Vzz is the tensor's principal value of largest size. A coupling is the size of eQVzz/h, for the isotope's tabulated quadrupole moment Q (Stone, IAEA, INDC(NDS)-0833, 2021).", "Spin–orbit coupling is left out, which can move the gradients at and beside I. In our tests it moved some heavy elements' by next to nothing, and Bi's in Bi₂Se₃ by over half.", "The gradients are those of the magnetic state, whose order, uneven filling of the orbitals or slight distortion can give a site a gradient or an asymmetry that the structure's symmetry forbids. Where it makes a site's atoms differ, the largest is given. An NQR line leaves out the hyperfine field of that order, which would split it.", "The remaining notes are on the crystal's structure and ground state.", "In our tests on five chlorides and bromides, the gap in r²SCAN with a U was up to 1.5 eV too narrow.", "r²SCAN+U+rVV10 can choose the wrong magnetic order, or give one to a crystal that really has none."], "values": {"sites": {"Ti": {"Vzz_1e21_V_per_m2": -1.26, "asymmetry": 0.0, "isotope": "49Ti", "quadrupole_coupling_size_MHz": 7.5, "highest_NQR_line_MHz": 1.61}, "V": {"Vzz_1e21_V_per_m2": 0.48, "asymmetry": 0.0, "isotope": "51V", "quadrupole_coupling_size_MHz": 0.609, "highest_NQR_line_MHz": 0.131}, "I": {"Vzz_1e21_V_per_m2": -31.0, "asymmetry": 0.67, "Vzz_axis": "at right angles to c", "isotope": "127I", "quadrupole_coupling_size_MHz": 515, "highest_NQR_line_MHz": 144}}}, "structure": {"cell": {"a": 7.094, "c": 6.616}, "sites": [["Ti", "1a", 0, 0, 0], ["V", "1b", 0, 0, 0.5], ["I", "6k", 0.3161, 0, 0.2442]], "relaxed_in": "r²SCAN+U+rVV10 (U = 1.4 eV on Ti and 1 eV on V)", "starting_structure": "a calculated one, made by putting other elements into a structure from the Materials Project or the Crystallography Open Database and relaxing it with the learned potential PET-OMat"}, "ground_state": {"method": "r²SCAN+U+rVV10", "program": "dft", "energy_above_hull_meV_per_atom": 11, "magnetic_order": "antiferromagnetic"}, "notes_on_the_results": {"notes": ["By Löwdin's projections, I's p orbital along the axis of Vzz holds 1.89 electrons, and the two across it 1.69 each on average. These counts move charge from anions to cations, so they compare only between sites with like neighbours, and to about 0.03 electron. In our tests an imbalance of under 0.2 electron followed the gradient poorly."]}, "run_times": {"this_property": ["r²SCAN+U+rVV10 single point with electric field gradients (16 atoms, 75 k-points, spin-polarised): 22 s on 16 vCPUs (Intel Xeon).", "r²SCAN+U+rVV10 single point (16 atoms, 75 k-points, spin-polarised): 18 s on 16 vCPUs (AMD EPYC).", "Together these used 11 vCPU-minutes."]}}